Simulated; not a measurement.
{"formula": "LiInS2", "space_group": "Pna2_1", "property": "a U for most anions' p and metals' d shells, and the gap", "method": {"name": "ACBN0, starting from the crystal as relaxed in r²SCAN", "program": "Octopus 16.4; Quantum ESPRESSO 7.5", "run_in": "PBEsol+U by ACBN0", "as_run": ["Octopus calculated a U, less its J, for each shell below, from its own orbitals and occupations by ACBN0, self-consistently in PBEsol, without spin or spin–orbit coupling and with no atom moved."], "by_quantity": ["band gap: PBEsol with ACBN0's U's"], "in_general": "ACBN0 gives most anions' p shells and most metals' filled or filling d shells a U, from their Hartree–Fock energy, self-consistently in PBEsol without spin–orbit coupling. Its orbitals aren't orthogonalised, which can change gaps by 1 eV. A magnet starts from its ground state's order, and its orbitals' states aren't searched. On 67 crystals, four magnetic, our tests missed measured gaps by 0.5 eV on average, and by up to 2.4. Octopus calculates the U's and the bands, and Quantum ESPRESSO checks the gap with the same U's. Our own scripts read the gaps from them."}, "notes": ["Octopus calculated a U, less its J, for each shell below, from its own orbitals and occupations by ACBN0, self-consistently in PBEsol, without spin or spin–orbit coupling and with no atom moved.", "The band edges were sought on the k-mesh, and at the ground state's own edges and nearest valleys."], "values": {"band_gap_by_ACBN0_in_eV": 3.61, "mean_U_of_the_most_electronegative_anion's_p_shell_by_ACBN0_in_eV": 5.6}, "structure": {"cell": {"a": 6.934, "b": 8.095, "c": 6.527}, "sites": [["Li", "4a", 0.0852, 0.1242, 0], ["In", "4a", 0.0812, 0.6256, 0.0019], ["S", "4a", 0.081, 0.6279, 0.3818], ["S", "4a", 0.083, 0.1231, 0.3751]], "relaxed_in": "r²SCAN", "starting_structure": "a measured one from the Crystallography Open Database"}, "notes_on_the_results": {"notes": ["Hubbard U: In 4d 15.95, S1 3p 5.54 and S2 3p 5.59 eV. No other shell gets one. A state counts towards a U by its share on that shell, so the U is smaller, often by half, where the shell's band mixes with another.", "Band gap: those U's give 3.61 eV (Quantum ESPRESSO, which checks it, gives 3.66 eV). It is direct. In plain PBEsol, on the same structure, the gap is 2.18 eV."]}, "run_times": {"this_calculation": ["Octopus, PBEsol ACBN0 self-consistent DFT+U ground state with a second run without U (16 atoms, 2×2×2 k-mesh, 38×42×48 real-space grid): 13 min on 16 vCPUs (AMD EPYC)."]}}